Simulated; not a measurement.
{"formula": "KNaLaNbO5", "space_group": "P4/nmm", "property": "point defect", "of": {"defect": "Na vacancy"}, "method": {"name": "HSE06 supercell at one k-point, with the atoms held where r²SCAN left them after a search in PBEsol, and corrected for its size", "program": "VASP 6.6.1, with our DFT code for the band gap and the permittivities, and pydefect 0.10.1 for the correction", "known_error": "This sort of defect wasn't checked systematically, but donors' levels deeper than 0.1 eV were 0.3 eV from measured ones on average, and anion vacancies' 0.5 eV; it binds localised holes less deeply than our study in r²SCAN, by up to 2 eV in the widest gaps."}, "notes": ["Charges from +3 to −1 were calculated, in a supercell of 72 atoms whose images lie 11.6 Å apart. There, at one mean-value k-point, away from Γ, VASP relaxed 17 defect structures with PBEsol, and then, with r²SCAN, the best at each charge that the defect held. A relaxation stops, often at its first step in the second functional, once it is predicted to gain under 4 meV more in the first or 8 meV in the second, and that gain is counted. One that runs out of steps may have up to 50 meV left. The size correction (after Kumagai and Oba) uses a static permittivity of 13.7 to 13.9 by axis.", "Each charge's spin was chosen at a k-point that splits degenerate levels, and in PBEsol unless another came close there, so a higher one may be the true one. Only the nearest neighbours are listed, so longer bonds may be left out.", "The remaining notes are on the crystal's structure and ground state.", "In a wide-gap oxide of Ti, V, Nb, Ta, Mo or W, the gap in r²SCAN is typically 0 to 15% below the measured edge of absorption, by our tests."], "caution": "Some of these results are doubtful; see the notes after them.", "structure": {"origin_choice": 2, "cell": {"a": 5.796, "c": 8.271}, "sites": [["K", "2a", 0.75, 0.25, 0], ["Na", "2c", 0.25, 0.25, 0.2413], ["La", "2b", 0.75, 0.25, 0.5], ["Nb", "2c", 0.25, 0.25, 0.747], ["O", "2c", 0.25, 0.25, 0.9686], ["O", "8j", 0.0216, 0.0216, 0.6762]], "relaxed_in": "r²SCAN", "starting_structure": "a measured one from the Crystallography Open Database"}, "values": {"host_band_gap_eV": 5.07, "stable_charges": null, "transition_levels": [{"charges": "+3/+2", "above_valence_band_eV": 0.82, "below_conduction_band_eV": 4.24}, {"charges": "+2/-1", "above_valence_band_eV": null, "below_conduction_band_eV": null}]}, "ground_state": {"method": "r²SCAN", "program": "our DFT code", "energy_above_hull_meV_per_atom": 0, "magnetic_order": "none"}, "notes_on_the_results": {"notes": ["VASP then ran HSE06 on five of the defect's structures and on the perfect cell, with the atoms held. Those are the states that were stable in r²SCAN or might become so, and the hybrid hasn't tested any other charge. The valence-band top is the perfect cell's highest level, moved by r²SCAN's step from its k-point to the true top, and the gap of 5.1 eV is HSE06's by our DFT code.", "The study in r²SCAN has these doubts. The closed shell at a charge of +1 came out unstable beside a stable open one, from whose structure it wasn't started. So a lower form or spin of it may have been missed, and its energy and levels aren't settled. By this method a hole also traps itself in the perfect crystal, by 0.96 eV, so no more than the rest of its depth binds it to the defect. The hybrid ran only on its structures, so a level beside a charge of +1 isn't settled here either.", "As the Fermi level rises through the gap, the defect's charge seems to go from +3 to +2, then −1. (+3/+2) lies 0.82 eV above the valence-band top and 4.24 eV below the conduction-band bottom. (+2/−1) isn't settled, and came out 1.18 eV above the valence-band top and 3.88 eV below the conduction-band bottom. It takes more than one electron at once (negative U), and there the charge +1 lies 0.29 eV higher and 0 lies 0.27 eV higher.", "Counting from the valence-band top, the study from r²SCAN's energies, in the same gap, has (+3/+2) at 0.77 eV; (+2/0) unsettled at 0.93 eV; (0/−1) at 1.30 eV. That study's energy at a charge of 0 isn't plain r²SCAN's, whose self-interaction tends to spread a carrier. The trapped hole's energy is taken from its orbital, as calculated in the same structure without that carrier. Not all of that study's levels are settled.", "At a charge of −1, its 5 nearest O (at first 2.25 to 2.33 Å away) move about 0.05 Å outwards. At a charge of +2, with one unpaired electron and 94% of the atoms' spin on two O, one O atom nearby moves 1.8 Å, and then has 1 O at 1.36 Å. At a charge of +3, with two unpaired electrons and 95% of the atoms' spin on two O, one O atom nearby moves 1.2 Å towards the site, and then has 1 O at 1.23 Å, while one other O atom moves 1.2 Å towards the site.", "At a charge of +2, HSE06 leaves a force of 1.9 eV/Å, net of any in the perfect cell, on an atom, so that state might gain up to some tenths of an eV by relaxing. With self-interaction taken out, the study in r²SCAN traps a hole 1.30 eV from the valence-band top, at a charge of 0. Methods can differ by half an eV or more on such a carrier, even on one structure.", "Much of the conduction-band bottom lies on La, whose 4f levels r²SCAN misplaces, so the defect's levels are less sure than usual.", "In the study in r²SCAN, the last hole at a charge of +3 is bound hardly more deeply, if at all, than one that traps itself in the perfect crystal, which gains 0.96 eV with its self-interaction avoided. So it may belong or pass to the host, and that charge may not be stable. In such a compound of Nb, HSE06's gap may be too wide as well as too narrow, and the levels' depths err with it."]}, "run_times": {"this_property": ["Our DFT code, r²SCAN single point (18 atoms, 36 k-points): 7 s on 4 vCPUs (Intel Xeon 6975P-C).", "Our DFT code, HSE06 single point (18 atoms, 32 k-points): 42 s on 16 vCPUs (AMD EPYC).", "Our DFT code, r²SCAN single point with band energies (18 atoms, 64 k-points, bands at 4 k-points): 12 s on 4 vCPUs (AMD EPYC).", "Our DFT code, r²SCAN DFPT Γ-point phonons, permittivity and Born charges with their ground state (18 atoms, 36 k-points, further k-points of its own for the field's response): 37 s on 16 vCPUs (AMD EPYC).", "pydefect, finite-size charge corrections, 28 runs: 2 to 4 s each on 4 vCPUs, summing to 67 s.", "Its runs, timed or not, include those on the perfect crystal, and the semilocal search for the defect's structures."]}}